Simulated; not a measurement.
{"material": "perovskite BaZrO₃ with 6 Sn for Zr in 8 formula units, with its cations in a quasi-random order, stress-free", "wanted": "its permittivity, soft modes and gap, as a capacitor's dielectric", "series": ["perovskite BaMO₃ with 6 Sn for M in 8 formula units, with its cations in a quasi-random order, stress-free: M changes", "perovskite BaZrO₃ with 6 M for Zr in 8 formula units, with its cations in a quasi-random order, stress-free: M changes", "perovskite AZrO₃ with 6 Sn for Zr in 8 formula units, with its cations in a quasi-random order, stress-free: A changes", "perovskite BaZrO₃ with n times 1 Sn for Zr, with its cations in a quasi-random order, stress-free: the share changes"], "method": "Plane-wave PAW DFT in VASP 6.6.1 (a patched build, r10), at 0 K and without spin, in a neutral periodic cell, Ba₈Zr₂Sn₆O₂₄. It has a cutoff of 600 eV, mostly the GW potentials, a correction for Pulay stress, and 8 k-points, moved a quarter of a step off Γ. Its cations' order is the one in that cell whose pair correlations are nearest to a random alloy's. The learned potential PET-MAD searched for distortions from 34 shaken starts, and PBEsol relaxed its lowest minimum. As the cell repeats, its remaining Zr atoms form endless rows of sites under 4 Å apart. Each functional relaxed the atoms and the lattice itself, and went on downhill wherever a vibration at Γ was unstable, alone or with a strain, whose stiffness was taken from the learned potential. So only distortions with this cell's period were tried. Force constants are by central differences: along all 117 directions in PBEsol, and along the soft and polar ones (19 in r²SCAN+rVV10 and 18 in the LDA) in the others, with PBEsol's between the rest. Optical permittivities and Born charges are by perturbation theory, which VASP doesn't have for meta-GGAs. So each permittivity that is labelled r²SCAN+rVV10 has that functional's structure and forces, but PBEsol's optical part and Born charges on that structure. For fields of 1 MV/cm, the atoms are relaxed at fixed strain under the field's forces on their zero-field Born charges, with the symmetry that the field leaves. Gaps are on a finer mesh through Γ. A hybrid's is for the r²SCAN+rVV10 structure, as PBEsol's gap there plus the hybrid's change from it on a coarse mesh. The dielectric-dependent hybrid is PBE0 with its share of exact exchange set to 1 over PBEsol's mean optical permittivity there.", "definitions": "Permittivities are relative and at fixed strain, for one domain with classical ions at 0 K, and have no part from moving walls, hopping defects or carriers. a, b and c are the conventional axes of the ideal perovskite structure, as this cell deforms them. Where it shears them, values along a, b and c are along the three perpendicular directions that lie nearest to them. A mean is a third of the trace. A numerical range is for every force constant being 0.1 eV/Å² stiffer or softer, and a permittivity is given as over a value where a direction that carries a dipole is too flat to resolve. The permittivity between two fields is the change in electric displacement over the change in field, each applied to the relaxed cell. An axis's soft mode is the lowest transverse vibration that gives at least a tenth of the ions' permittivity along it, or else the one that gives most. Where several give about a tenth, a slight change in the forces can change which that is. A negative frequency is an imaginary one. A polar distortion is one that allows a polarisation which the ions on their ideal sites wouldn't, and may be only a dopant's off-centring. Shifts are from the nearest ideal sites, less the anions' mean shift. Their polarisation has no part from the electrons, and includes that of the atoms that move around a dopant or vacancy, which isn't ferroelectricity. Space groups hold within 0.012 Å, and coordinations are Hoppe's effective ones. A cell's framework is the bonds of the cations on Zr's sites, up to 1.3 times each one's mean length. The cell counts as its phase while it keeps most of the ideal framework's bonds, gains few others, and keeps roughly its shape, so it may be tilted, distorted, or rebuilt around a dopant.", "known_errors": ["Against measurements, where the first method is judged by marks that were set beforehand. In these checks alone, a cell with any polar distortion counts as having a 1/ε of 0, since none of the measured crystals is ferroelectric.", "1/ε of zirconates, hafnates, scandates and like perovskites at room temperature, in r²SCAN+rVV10, PBEsol and the LDA: 22 values are off by a mean 10%, 13% and 11%, or with signs −2.5%, −8% and −2.3% (mark 20%). That passes.", "1/ε between undoped oxides or their axes, in r²SCAN+rVV10, PBEsol and the LDA: 20 changes are off by 23%, 24% and 26% of their mean size (mark 50%); the sign is right in 20, 20 and 20 of 20 (mark 80%). That passes. Scored again afterwards, with each polar cell's own permittivity: 20 changes are off by 24%, 26% and 26% of their mean size; the sign is right in 20, 19 and 20 of 20.", "1/ε with doping or alloying, in rutile, perovskites and MgO, where Al in rutile has only a sign, in r²SCAN+rVV10, PBEsol and the LDA: 7 changes are off by 132%, 122% and 136% of their mean size (mark 50%); the sign is right in 8, 5 and 7 of 10 (mark 80%). That misses. Scored again afterwards, with each polar cell's own permittivity: 7 changes are off by 62%, 72% and 63% of their mean size; the sign is right in 8, 6 and 7 of 10.", "The permittivity in a field has no check against measurements for such oxides.", "Undoped oxides' soft modes at room temperature, in r²SCAN+rVV10, PBEsol and the LDA: 11 values are off by a mean 17%, 27% and 15%, or with signs −14%, −27% and −9% (mark 15%). That misses.", "Undoped oxides' lattice constants at room temperature, in r²SCAN+rVV10, PBEsol and the LDA: 12 values are off by a mean 0.2%, 0.3% and 1.2%, or with signs −0.2%, −0.3% and −1.2% (mark 0.5%). That passes.", "Undoped oxides' optical permittivity, which for the first method is PBEsol's on its structure, in r²SCAN+rVV10, PBEsol and the LDA: 7 values are off by a mean 15%, 16% and 15%, or with signs 15%, 16% and 15% (mark 10%). That misses.", "Undoped oxides' gaps, mostly optical ones, in HSE06, the dielectric-dependent hybrid, r²SCAN+rVV10, PBEsol and the LDA: 18 values are off by a mean 8%, 6%, 29%, 42% and 40%, or with signs −2.6%, 3.0%, −29%, −42% and −40% (mark 10%); 11 changes are off by 38%, 20%, 38%, 48% and 43% of their mean size (mark 50%); the sign is right in 10, 11, 10, 9 and 10 of 11 (mark 80%). That passes.", "A ferroelectric cell's permittivity is that of one frozen domain. So a dopant or strain that makes it more polar can lower it here, and yet raise it at room temperature, by bringing the Curie point nearer. No such permittivity has a check against measurements.", "A finer k-mesh moved a soft mode's force constant by up to 0.1 eV/Å² in rutile, anatase and SrTiO₃, which is about 3% of a permittivity of 100, and 30% of one of 1,000. Equivalent axes can differ by as much. Four cases were repeated whole on finer meshes, which moved their gaps by under 1%.", "In the first 63 repeats in Quantum ESPRESSO, with other potentials, PBEsol's 1/ε differed by a median 3%. Soft crystals differed more: KTaO₃'s permittivity was about 330 here and 2,500 there, and BaO's 109 and 75.", "A doped cell is one arrangement, and not an average over them. So the arrangement, and the cell's shape, can decide the sign of a change, and of a trend with the share.", "The learned potential slightly favours polar forms. Of the first 135 cells that were searched again from another seed, two ended lower, by 1 and 4 meV per formula unit. "], "doubts": ["Some of these results are doubtful; see the notes after them."], "static_permittivity_along_a_b_c": {"r²SCAN+rVV10": [21.0, 21.0, 22.3], "PBEsol": [25.3, 25.3, 26.6]}, "mean_static_permittivity": {"r²SCAN+rVV10": 21.4, "PBEsol": 25.8}, "optical_permittivity_along_a_b_c": {"PBEsol on the r²SCAN+rVV10 structure": [4.78, 4.78, 4.75], "PBEsol": [4.78, 4.78, 4.75]}, "along c (the most polarisable axis in PBEsol)": {"static_permittivity's_numerical_range": {"r²SCAN+rVV10": [21.9, 22.7], "PBEsol": [26.1, 27.2]}, "permittivity_between_fields_of_±1_MV_per_cm": {"r²SCAN+rVV10": 22.3, "PBEsol": 26.5}, "polarisation_gained_in_each_field_uC_per_cm2": {"r²SCAN+rVV10": [1.88, 1.88], "PBEsol": [2.25, 2.25]}, "energy_stored_in_each_field_J_per_cm3": {"r²SCAN+rVV10": [0.94, 0.94], "PBEsol": [1.13, 1.13]}}, "soft_mode_along_a_b_c_per_cm": {"r²SCAN+rVV10": [131, 131, 130], "PBEsol": [117, 117, 117]}, "its_share_of_the_ions'_permittivity": {"r²SCAN+rVV10": [0.35, 0.35, 0.3], "PBEsol": [0.45, 0.45, 0.42]}, "the_cell's_lowest_and_highest_optical_vibration_per_cm": {"PBEsol": [-17, 783]}, "gap_eV": {"r²SCAN+rVV10": 2.76, "PBEsol": 2.05, "HSE06": 3.75, "dielectric-dependent hybrid": 4.1}, "dielectric-dependent_hybrid's_share_of_exact_exchange": 0.209, "space_group": {"r²SCAN+rVV10": "P4/mmm", "PBEsol": "P4/mmm", "LDA": "P4/mmm"}, "a_b_c_A": {"r²SCAN+rVV10": [4.134, 4.134, 4.151], "PBEsol": [4.13, 4.13, 4.15]}, "angles_deg": {"r²SCAN+rVV10": [90.0, 90.0, 90.0], "PBEsol": [90.0, 90.0, 90.0]}, "volume_per_formula_unit_A3": {"r²SCAN+rVV10": 70.94, "PBEsol": 70.79}, "mean_polar_shift_of_Zr_along_a_b_c_A": {"r²SCAN+rVV10": [0.0, 0.0, 0.0], "PBEsol": [0.0, 0.0, 0.0]}, "mean_angle_at_the_anions_that_join_octahedra_deg": {"r²SCAN+rVV10": 180.0, "PBEsol": 180.0}, "what_explains_them_in_r²SCAN+rVV10": {"by_element": {"Ba": {"mean_bond_A": 2.927, "shortest_bond_A": 2.897, "coordination": 12.0, "largest_shift_A": 0.03, "mean_PBEsol_born_charge_along_a_b_c_e": [2.77, 2.77, 2.77]}, "Sn": {"mean_bond_A": 2.064, "shortest_bond_A": 2.044, "coordination": 6.0, "largest_shift_A": 0.0, "mean_PBEsol_born_charge_along_a_b_c_e": [4.47, 4.47, 4.48]}, "Zr": {"mean_bond_A": 2.085, "shortest_bond_A": 2.076, "coordination": 6.0, "largest_shift_A": 0.0, "mean_PBEsol_born_charge_along_a_b_c_e": [5.75, 5.75, 6.18]}, "O": {"largest_shift_A": 0.02, "mean_PBEsol_born_charge_along_a_b_c_e": [-2.52, -2.52, -2.56]}}, "framework's_bonds": {"ideal": 48, "lost": 0, "new": 0}, "valence_edge": {"over_the_mean_potential_at_the_oxygen_cores_eV": 121.86, "elements'_shares": {"O": 0.99}}, "conduction_edge": {"over_the_mean_potential_at_the_oxygen_cores_eV": 124.62, "elements'_shares": {"Sn": 0.53, "O": 0.39, "Zr": 0.08}}}, "changes": {"from": "perovskite BaZrO₃, stress-free", "1000 over the mean static permittivity": {"r²SCAN+rVV10": 26.1, "PBEsol": 20.8, "methods_agree_on_the_sign": "yes"}, "the permittivity between fields of ±1 MV/cm along the most polarisable axis": {"r²SCAN+rVV10": -26.1, "PBEsol": -29.7, "methods_agree_on_the_sign": "yes"}, "the gap, in eV": {"r²SCAN+rVV10": -0.98, "PBEsol": -1.2, "HSE06": -1.0, "dielectric-dependent hybrid": -0.97, "methods_agree_on_the_sign": "yes"}}, "r²SCAN+rVV10_structure": {"cell_A": [[8.268, 0.0, 0.0], [0.0, 8.268, 0.0], [0.0, 0.0, 8.302]], "fractional_positions": {"Ba": "0.0022 0.0022 0.0000; 0.0022 0.0022 0.5000; 0.0022 0.4978 0.0000; 0.0022 0.4978 0.5000; 0.4978 0.0022 0.0000; 0.4978 0.0022 0.5000; 0.4978 0.4978 0.0000; 0.4978 0.4978 0.5000", "Sn": "0.2500 0.2500 0.2500; 0.2500 0.2500 0.7500; 0.2500 0.7500 0.2500; 0.2500 0.7500 0.7500; 0.7500 0.2500 0.2500; 0.7500 0.2500 0.7500", "Zr": "0.7500 0.7500 0.2500; 0.7500 0.7500 0.7500", "O": "0.2500 0.2500 0.0000; 0.0010 0.2500 0.2500; 0.2500 0.0010 0.2500; 0.2500 0.2500 0.5000; 0.0010 0.2500 0.7500; 0.2500 0.0010 0.7500; 0.2500 0.7500 0.0000; 0.0027 0.7500 0.2500; 0.2500 0.4990 0.2500; 0.2500 0.7500 0.5000; 0.0027 0.7500 0.7500; 0.2500 0.4990 0.7500; 0.7500 0.2500 0.0000; 0.4990 0.2500 0.2500; 0.7500 0.0027 0.2500; 0.7500 0.2500 0.5000; 0.4990 0.2500 0.7500; 0.7500 0.0027 0.7500; 0.7500 0.7500 0.0000; 0.4973 0.7500 0.2500; 0.7500 0.4973 0.2500; 0.7500 0.7500 0.5000; 0.4973 0.7500 0.7500; 0.7500 0.4973 0.7500"}}, "notes_on_the_results": {"doubts": ["In PBEsol and the LDA a vibration is so flat that the space group, and the directions of any tilts or polarisation, aren't settled."]}, "run_times": ["a search with the learned potential PET-MAD, 3 runs (20 to 40 atoms): 70 to 123 s each on 16 vCPUs (AMD EPYC, Intel Xeon).", "PBEsol relaxation in VASP, 2 runs (40 atoms): 222 to 436 s each on 32 vCPUs (AMD EPYC).", "PBEsol forces on displaced atoms in VASP (40 atoms): 2,534 s on 32 vCPUs (AMD EPYC).", "r²SCAN+rVV10 relaxation in VASP (40 atoms): 1,825 s on 32 vCPUs (AMD EPYC).", "PBEsol permittivity and Born charges by perturbation theory in VASP, 2 runs (40 atoms): 2,627 to 2,805 s each on 32 vCPUs (AMD EPYC, Intel Xeon).", "r²SCAN+rVV10 forces on displaced atoms in VASP, 3 runs (40 atoms): 1,086 to 1,806 s each on 32 vCPUs (AMD EPYC, Intel Xeon).", "r²SCAN+rVV10 relaxation under constant forces in VASP (40 atoms): 1,502 s on 32 vCPUs (AMD EPYC).", "r²SCAN+rVV10 levels on a fine mesh in VASP (40 atoms): 964 s on 32 vCPUs (AMD EPYC).", "PBEsol relaxation under constant forces in VASP (40 atoms): 489 s on 32 vCPUs (AMD EPYC).", "PBEsol levels on a fine mesh in VASP, 2 runs (40 atoms): 599 to 626 s each on 32 vCPUs (AMD EPYC).", "LDA relaxation in VASP (40 atoms): 584 s on 32 vCPUs (AMD EPYC).", "LDA forces on displaced atoms in VASP, 2 runs (40 atoms): 240 to 583 s each on 32 vCPUs (Intel Xeon).", "LDA permittivity and Born charges by perturbation theory in VASP (40 atoms): 7,669 s on 32 vCPUs (Intel Xeon).", "LDA relaxation under constant forces in VASP (40 atoms): 226 s on 32 vCPUs (Intel Xeon).", "LDA levels on a fine mesh in VASP (40 atoms): 449 s on 32 vCPUs (Intel Xeon).", "HSE06 single point in VASP, 3 runs (20 to 40 atoms): 317 to 1,364 s each on 32 vCPUs (AMD EPYC, Intel Xeon).", "dielectric-dependent hybrid single point in VASP (40 atoms): 1,099 s on 32 vCPUs (AMD EPYC).", "PBEsol relaxation in VASP, 7 runs (20 atoms): 140 to 1,376 s each on 16 vCPUs (AMD EPYC, Intel Xeon).", "PBEsol forces on displaced atoms in VASP, 3 runs (20 atoms): 578 to 1,087 s each on 16 vCPUs (AMD EPYC).", "r²SCAN+rVV10 relaxation in VASP, 3 runs (20 atoms): 866 to 1,662 s each on 16 vCPUs (AMD EPYC, Intel Xeon).", "PBEsol permittivity and Born charges by perturbation theory in VASP, 2 runs (20 atoms): 784 to 1,086 s each on 16 vCPUs (AMD EPYC).", "r²SCAN+rVV10 forces on displaced atoms in VASP, 4 runs (20 atoms): 717 to 1,218 s each on 16 vCPUs (AMD EPYC).", "LDA relaxation in VASP, 2 runs (20 atoms): 296 to 349 s each on 16 vCPUs (AMD EPYC).", "LDA forces on displaced atoms in VASP, 2 runs (20 atoms): 438 to 508 s each on 16 vCPUs (AMD EPYC).", "PBEsol levels on a fine mesh in VASP, 2 runs (20 atoms): 127 to 147 s each on 16 vCPUs (Intel Xeon)."]}